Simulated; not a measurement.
{"material": "amorphous B₇₁Si₁₂H₉C₈ at 2.463 g/cm³", "family": "covalent amorphous films", "design": {"base": "B", "second": "H", "second_percent": 9, "third": "Si", "third_percent": 12, "fourth": "C", "fourth_percent": 8, "packing": 103}, "nominal_atomic_percent": {"B": 71.0, "C": 8.0, "H": 9.0, "Si": 12.0}, "method": "One cell of this glass, which learned potentials quenched from the melt and DFT then relaxed. One cell's values scatter about the glass's. Springs hindered gas molecules from forming while it was hot, and where there is Si they also hinder any O from bonding to C or H. The density is an input. So fast a quench leaves far more dangling bonds than a real film has, and the composition may really crystallise or unmix. VASP then calculated the cells in r²SCAN+rVV10 at one k-point, without spin. A cell counts as relaxed if no force is over 0.15 eV/Å. A learned potential proposes how the ions follow a strain or a field, and directions in which it slides are pinned. That can leave one cell's modulus a fifth too high. The moduli are Voigt's averages, an upper bound. Neighbours are counted within 0.4 Å of the sum of their covalent radii but not across four-membered rings, and their means are over the atoms other than hydrogen. The mean bond length averages each kind of bond's median, and leaves out bonds to hydrogen. The formation energy is from the elements' crystals and molecules, whose runs had their own cutoff and k-meshes, with no correction. The electrons' responses are plain r²SCAN's. The spectrum is of independent electrons on a finer mesh, with the empty bands raised by HSE06's shift. The index is at 633 nm, from ε∞ in a finite field, with that spectrum's dispersion. A defect's absorption can pull a cell's index below √ε∞.", "check_against_measurements": {"summary": "Against measurements on deposited films, at their measured densities, this method's mean error, and its root-mean-square error in a change, were: Young's modulus 15% high and 31% (9 cases, and 4 with no value); index 31% high and 76% (10 cases, and 7 with no value); dielectric constant κ 4% low and 23% (13 cases, and 1 with no value). Over amorphous materials of all sorts, they were 1% high and 2% for 50 bond lengths, and 1% high and 13% for 53 coordination numbers. The index did no better than predicting no change. No formation energy or thermal conductivity was compared.", "properties": {"Young's modulus": {"bar": "missed, with an error in a change of 31%, against a bar of 22% and 143% for predicting no change", "least_change_taken_as_resolved": "37%"}, "dielectric constant κ": {"bar": "missed, with an error in a change of 23%, against a bar of 15% and 40% for predicting no change", "least_change_taken_as_resolved": "27%"}, "mean bond length": {"bar": "missed, with an error in a change of 2.7% among films, against a bar of 2% and 22% for predicting no change", "least_change_taken_as_resolved": "4%"}, "mean coordination number": {"bar": "missed, with an error in a change of 13% (15% among films), against a bar of 10% and 69% for predicting no change", "least_change_taken_as_resolved": "17%"}}, "failed": {"refractive index": "an error in a change of 76%, against a bar of 3.5% and 18% for predicting no change"}}, "atoms_in_the_cell": {"B": 76, "C": 8, "H": 10, "Si": 13}, "density_g_per_cm3": 2.463, "youngs_modulus_gpa": 270.983, "mean_coordination": 5.278, "mean_bond_length_angstrom": 1.827, "formation_energy_ev_per_atom": 0.289, "pressure_gpa": 3.33, "bulk_modulus_gpa": 169.165, "shear_modulus_gpa": 109.886, "failures": [], "structure_from_the_learned_potential": {"cubic_cell_side_angstrom": 9.552, "positions_angstrom": {"B": [[2.014, 8.472, 7.272], [6.557, 1.1, 0.955], [4.217, 1.145, 5.441], [8.692, 6.843, 1.771], [2.548, 5.417, 6.23], [8.855, 7.975, 8.337], [5.263, 4.458, 9.192], [6.467, 0.816, 8.016], [3.827, 9.254, 4.664], [8.014, 1.099, 1.875], [2.6, 3.617, 5.7], [8.173, 2.502, 6.335], [3.918, 1.101, 3.697], [4.622, 5.752, 8.061], [8.275, 9.28, 9.261], [8.973, 0.105, 7.696], [2.908, 2.484, 2.907], [9.28, 0.257, 0.997], [9.231, 8.033, 0.655], [0.394, 3.342, 1.117], [1.336, 0.859, 0.718], [9.502, 1.868, 2.182], [1.652, 2.269, 1.673], [5.825, 7.058, 1.466], [0.306, 8.392, 6.913], [8.225, 2.668, 1.149], [2.488, 0.12, 8.432], [4.416, 4.582, 1.127], [4.655, 7.255, 2.846], [2.417, 9.101, 0.53], [4.932, 6.723, 5.705], [8.491, 3.491, 7.83], [0.387, 6.461, 4.845], [8.114, 3.617, 4.938], [4.747, 4.765, 4.001], [4.18, 4.292, 5.682], [9.534, 7.718, 3.657], [4.724, 2.883, 0.086], [3.873, 2.603, 6.396], [7.166, 6.153, 2.047], [1.42, 7.611, 0.423], [3.592, 5.267, 9.344], [4.177, 3.828, 2.591], [9.153, 2.772, 9.189], [5.685, 8.382, 0.193], [9.027, 7.7, 5.526], [1.104, 0.462, 7.346], [5.659, 8.586, 2.048], [1.017, 7.284, 8.233], [4.286, 6.294, 1.153], [7.944, 5.345, 3.359], [9.413, 3.52, 6.363], [1.346, 2.492, 9.496], [8.475, 5.967, 5.869], [6.202, 4.117, 4.913], [1.004, 5.615, 7.963], [6.664, 6.445, 3.916], [1.402, 4.283, 6.929], [3.113, 4.021, 3.933], [2.193, 4.624, 8.553], [5.735, 3.493, 3.26], [5.51, 7.245, 8.263], [6.742, 2.572, 5.461], [4.696, 2.217, 2.572], [5.5, 3.346, 6.318], [4.001, 7.088, 9.119], [4.325, 9.007, 3.067], [2.604, 7.955, 8.798], [9.261, 5.004, 7.096], [0.131, 1.125, 8.954], [1.832, 2.969, 4.277], [6.845, 0.122, 2.787], [9.464, 6.026, 3.212], [6.023, 5.465, 0.894], [1.024, 8.845, 1.543], [6.3, 5.762, 8.719]], "C": [[1.935, 6.378, 5.146], [1.136, 8.63, 3.096], [4.096, 5.683, 6.56], [7.443, 5.165, 4.885], [5.769, 7.671, 6.716], [5.115, 1.737, 1.115], [6.725, 0.044, 9.331], [5.09, 6.355, 4.089]], "H": [[0.788, 3.456, 3.917], [1.202, 0.034, 3.612], [7.351, 5.328, 8.253], [8.528, 3.123, 3.941], [3.506, 0.749, 8.245], [5.965, 4.181, 7.085], [9.551, 1.588, 3.341], [2.091, 8.134, 3.28], [3.541, 6.861, 2.193], [1.727, 6.492, 0.997]], "Si": [[3.118, 2.781, 8.382], [1.781, 5.387, 3.622], [5.616, 9.48, 6.416], [7.627, 8.281, 4.021], [7.874, 0.51, 6.041], [4.21, 0.104, 1.054], [6.597, 2.838, 7.923], [7.482, 6.987, 7.293], [1.284, 2.092, 6.048], [7.13, 4.055, 2.021], [2.922, 7.836, 5.662], [0.573, 5.361, 1.439], [5.969, 1.433, 4.023]]}}, "structure_relaxed_by_dft": {"cubic_cell_side_angstrom": 9.552, "positions_angstrom": {"B": [[2.029, 8.433, 7.318], [6.546, 1.172, 0.867], [4.2, 1.201, 5.439], [8.784, 6.654, 1.542], [2.569, 5.389, 6.205], [8.833, 7.953, 8.368], [5.251, 4.465, 9.146], [6.271, 0.894, 8.081], [3.938, 9.25, 4.728], [8.028, 1.064, 1.764], [2.48, 3.541, 5.821], [8.528, 2.646, 6.002], [3.901, 1.112, 3.709], [4.573, 5.779, 8.084], [8.297, 9.259, 9.284], [8.977, 0.048, 7.665], [2.889, 2.494, 2.914], [9.324, 0.223, 0.994], [9.279, 8.007, 0.657], [0.435, 3.31, 0.972], [1.361, 0.799, 0.752], [9.489, 1.86, 2.022], [1.646, 2.274, 1.634], [5.853, 7.012, 1.481], [0.328, 8.282, 6.987], [8.212, 2.635, 0.973], [2.339, 0.162, 8.512], [4.499, 4.59, 1.141], [4.69, 7.248, 2.879], [2.46, 9.085, 0.626], [4.916, 6.73, 5.734], [8.288, 3.54, 7.821], [0.423, 6.364, 4.849], [8.02, 3.663, 4.691], [4.763, 4.746, 4.021], [4.118, 4.265, 5.664], [0.082, 7.763, 3.884], [4.675, 2.869, 0.033], [3.901, 2.638, 6.4], [7.271, 6.034, 1.773], [1.499, 7.609, 0.536], [3.6, 5.379, 9.434], [4.141, 3.837, 2.59], [9.309, 2.648, 8.995], [5.672, 8.412, 0.225], [9.148, 7.59, 5.598], [1.059, 0.343, 7.265], [5.763, 8.544, 2.053], [1.0, 7.314, 8.359], [4.313, 6.306, 1.225], [8.022, 5.564, 3.231], [0.177, 3.199, 7.209], [1.414, 2.387, 9.422], [8.544, 5.872, 5.906], [6.28, 4.077, 4.797], [0.884, 5.666, 8.24], [6.645, 6.502, 4.202], [1.456, 4.405, 7.211], [3.084, 4.028, 3.92], [2.245, 4.79, 8.677], [5.733, 3.538, 3.18], [5.501, 7.246, 8.279], [6.812, 2.545, 5.438], [4.714, 2.223, 2.566], [5.531, 3.388, 6.256], [4.036, 7.141, 9.171], [4.328, 8.991, 3.064], [2.601, 7.965, 8.857], [9.214, 4.927, 7.272], [0.225, 0.962, 8.916], [1.813, 2.939, 4.331], [6.936, 0.057, 2.792], [0.049, 6.113, 3.11], [6.083, 5.453, 0.792], [1.038, 8.816, 1.628], [6.263, 5.777, 8.651]], "C": [[1.977, 6.336, 5.16], [1.117, 8.729, 3.214], [4.058, 5.711, 6.588], [7.502, 5.223, 4.79], [5.741, 7.695, 6.743], [5.093, 1.751, 1.09], [6.739, 0.046, 9.323], [5.091, 6.346, 4.131]], "H": [[0.766, 3.314, 3.892], [1.118, 0.187, 3.638], [7.204, 5.308, 8.026], [8.484, 3.32, 3.641], [3.328, 0.819, 8.286], [5.97, 4.307, 6.924], [9.397, 1.638, 3.197], [2.116, 8.316, 3.439], [3.537, 6.83, 2.249], [1.802, 6.56, 1.106]], "Si": [[3.049, 2.851, 8.357], [1.812, 5.463, 3.564], [5.417, 9.511, 6.627], [7.622, 8.391, 4.301], [7.72, 0.671, 6.241], [4.26, 0.085, 1.109], [6.422, 2.882, 7.96], [7.481, 6.967, 7.304], [0.862, 1.809, 5.827], [7.128, 4.047, 1.897], [2.965, 7.759, 5.719], [0.391, 5.261, 0.692], [5.961, 1.388, 3.986]]}}, "run_times": ["melt and quenches on learned NEPs in LAMMPS, and an anneal on PET-MAD-S 1.6, 6 runs (106 to 110 atoms): 5,676 to 5,996 s each on 4 vCPUs (AMD EPYC).", "r²SCAN+rVV10 relaxation in VASP, 6 runs (106 to 110 atoms): 427 to 2,047 s each on 16 vCPUs (AMD EPYC, Intel Xeon).", "r²SCAN response to a field in VASP, 2 runs (107 to 110 atoms): 942 to 988 s each on 16 vCPUs (AMD EPYC, Intel Xeon).", "r²SCAN+rVV10 force constants in VASP, 2 runs (107 to 110 atoms): 498 to 1,041 s each on 16 vCPUs (AMD EPYC, Intel Xeon).", "r²SCAN+rVV10 elastic constants in VASP, 6 runs (106 to 110 atoms): 527 to 1,629 s each on 16 vCPUs (AMD EPYC, Intel Xeon).", "HSE06 levels in VASP, 4 runs (107 to 110 atoms): 55 to 61 s each on 16 vCPUs (AMD EPYC, Intel Xeon).", "r²SCAN optical spectrum in VASP, 4 runs (107 to 110 atoms): 173 to 291 s each on 16 vCPUs (AMD EPYC).", "r²SCAN response to a field in VASP, with no result, 2 runs: 1,541 to 3,025 s each on 16 vCPUs (AMD EPYC, Intel Xeon)."]}